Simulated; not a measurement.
{"property": "hyperfine couplings of a paramagnetic defect, as ESR and ENDOR would see them", "host": "silicon", "formula": "Si", "defect": "Zn on a site of Si next to Zn on a site of Si", "symbol": "Zn_Si–Zn_Si", "charge": 1, "spin_S": "1/2", "method": "Every coupling is calculated by DFT, and not measured, in the plane-wave PAW program VASP 6.6.1 (a patched build), with the tensors as in Szász, Hornos, Marsman and Gali (Phys. Rev. B 88, 075202). Each is under its method's name: the screened hybrid HSE06; DD-PBE0, an unscreened hybrid with a share of 1/ε∞ = 0.089 of exact exchange (with ε∞ from HSE06 in our DFT code); the meta-GGA r²SCAN; or the GGA PBEsol. With less exact exchange a trapped carrier tends to spread further. The cell has 216 sites, on r²SCAN's lattice from our DFT code, with the Γ point alone, a cutoff of 400 eV and the PAW files Si_GW and Zn_GW. The starting structure and the spin came from an earlier search over sites, shapes and spins, in r²SCAN and HSE06 in our DFT code. HSE06 relaxed it at that spin, aiming at forces under 0.05 eV/Å. Each method was then made self-consistent at that one structure and spin, from HSE06's orbitals. To show the one k-point's error, which is probably smaller in the hybrids, PBEsol was also run on a 2×2×2 Monkhorst–Pack mesh. It leaves out the frozen core's polarisation at Si and Zn. The calculation is scalar-relativistic, with no spin–orbit coupling, and so has no g shift and no orbital term. It has no vibrations either. Nuclear spins, moments and abundances are from EasySpin's table, after Stone (IAEA INDC(NDS)-0658 and 0650). For Zn the quadrupole moment is from Stone's later table (INDC(NDS)-0833).", "lab_check": "For nuclei other than transition-metal guests' own, the method passed its check against 73 measured couplings of 45 centres: HSE06's median error in a coupling's size was 7%, with 65 within 30%. DD-PBE0's was 7%, r²SCAN's 10% and PBEsol's 19%. HSE06's median error in 16 measured quadrupole couplings' sizes was 8%, and 58 of 71 centres had the point group of their source's model. Signs weren't checked, and many of the measured values were read from abstracts or from others' tables. Another 8 measured centres have no finished calculation.", "known_error": "In tests in HSE06 on a few centres, the largest coupling of the atom with the most spin changed by up to 7% in a cell twice as large (5 centres, in SiC, AlN, Si₃N₄ and HfO₂), by up to 3% with a higher cutoff and finer grids (9 centres), and by under 1% when relaxed further (10). In the first two of those tests, weaker couplings changed by up to 11% and 6%. All of those were at the Γ point. For five more centres in smaller cells of InGaZnO₄, In₂O₃ and ZnO, three of them at a mean-value point, the higher cutoff and finer grids changed none by over 4%. In narrower gaps the spin reaches further, and the errors are larger: for Se⁺ in Si, in PBEsol, 512 sites on a mesh changed the nearest Si's coupling by about 20%, and a weaker one by over a factor of two. Each PAW file was tested on a few small radicals or free ions, against all-electron X2C in PySCF in the same functional, with the coupling's operator by our own code. Each isotope below has VASP's error in a for the worst test with s-like spin, and for the worst with pure p or d spin, whose a comes from polarisation alone, where there was such a test. Those errors are percentages of the all-electron HSE06 value, and a positive one lies on the side away from zero. With p or d spin, much of r²SCAN's and PBEsol's difference from HSE06 in a is this error in the core's treatment, so b and the atoms' spins compare the functionals more fairly. The field gradients weren't tested in that way. Quadrupole couplings of B, Zn, Ga, Ge and In may be somewhat off. Searching 61 defects again, with three times the random moves, found a lower state at 7 of their 183 stable charges (4%).", "definitions": "Couplings are for H = S·A·I, with the state's whole spin S, and include the sign of the isotope's magnetic moment. The isotropic part a is the contact term. The axial part b is half of the dipolar principal value of largest size, so an axial tensor has a + 2b along its axis and a − b across it. At g = 2, 28.0 MHz splits a line by 1 mT. Vzz is the electric field gradient's principal value of largest size, and η is |Vxx − Vyy|/|Vzz|. In the methods other than HSE06, b and Vzz are from the principal values whose axes lie nearest to HSE06's. An atom's spin is the net spin, in electrons, of all the space that is nearer to it than to any other atom, so a vacancy's is shared among its neighbours. The parts by angular momentum are those within its PAW sphere, which misses much of a diffuse orbital and can take in some of a neighbour's. Places are in Å from the defect's middle. They and the axes are in the Cartesian frame of the primitive cell below. A small v is a vacancy.", "notes": ["In HSE06 20% of the net spin lies on the half of the cell's atoms that are furthest from the defect and from its main spins, so its couplings probably depend on the cell's size.", "In PBEsol on the mesh a level is partly filled, or a filled one lies above an empty one, so there the state isn't a gapped ground state at this spin.", "In PBEsol the largest coupling of the atom with the most spin differs between the one k-point and the mesh by 22% of the larger, so the other methods' values may be rough too."], "structure_in_HSE06": {"in_words": "One Zn lies on a 4-fold site of Si, with 3 Si at 2.37 to 2.41 Å and 1 Zn at 2.77 Å. One Zn lies on a 4-fold site of Si, with 3 Si at 2.37 to 2.41 Å and 1 Zn at 2.77 Å. Those two atoms are 2.77 Å apart.", "atoms_as_element_x_y_z_spin": ["Zn 0.81 0.81 0.78 0.06", "Zn -0.81 -0.81 -0.78 0.06", "Si -2.07 -2.07 0.79 0.10", "Si 2.07 2.07 -0.79 0.10", "Si 2.06 -0.78 2.08 0.04", "Si -2.06 0.78 -2.08 0.04", "Si -0.78 2.06 2.08 0.04", "Si 0.78 -2.06 -2.08 0.04"]}, "spin_on_all_atoms_by_element": {"HSE06": {"Si": 0.89, "Zn": 0.11}, "DD-PBE0": {"Si": 0.9, "Zn": 0.1}, "r²SCAN": {"Si": 0.9, "Zn": 0.1}, "PBEsol": {"Si": 0.91, "Zn": 0.09}, "PBEsol on the mesh": {"Si": 0.89, "Zn": 0.11}}, "isotopes": {"⁶⁷Zn": {"I": "5/2", "γ/2π_MHz/T": 2.669, "Q_barn": 0.122, "natural_abundance_percent": 4.1, "tests_on_radicals": {"with s-like spin": {"all_electron_a_in_HSE06_MHz": 577, "VASP's_error_percent": {"HSE06": -2, "r²SCAN": -1, "PBEsol": 0}}, "VASP's_error_in_b_in_HSE06_percent": 3}}, "²⁹Si": {"I": "1/2", "γ/2π_MHz/T": -8.465, "natural_abundance_percent": 4.6832, "tests_on_radicals": {"with s-like spin": {"all_electron_a_in_HSE06_MHz": -416, "VASP's_error_percent": {"HSE06": 1, "r²SCAN": -5, "PBEsol": 2}}, "with pure p spin": {"all_electron_a_in_HSE06_MHz": -145, "VASP's_error_percent": {"HSE06": 3, "r²SCAN": -15, "PBEsol": 8}}, "VASP's_error_in_b_in_HSE06_percent": -1}}}, "about_the_shells": "No symmetry was imposed on the runs. The approximate point group has those of the crystal's operations that keep the nearby atoms within 0.07 Å (0.2 Å in a flexible network, if its bonds match), and the main spins and their couplings within 15%, in HSE06 or on a mesh if one was run. Spins and tensors are averaged over it, since the supercell and its k-point often have less symmetry than the defect. Where they split like nuclei by more than that, the group found is too low. A shell is the nuclei of one element that lie about as far from the defect's middle and whose principal values match within about 5% of the largest, by symmetry or by chance. Its values are their mean, and its place, neighbours and axis are those of one of them. Only the defect's own atoms, those with the most spin and the most strongly coupled are given, and none that lies nearly as close to the defect's image in the next cell. The values are for one frozen structure, whose spin can be gathered on fewer atoms than ESR finds. A real centre that hops or tunnels between like distortions shows their average, and one on another of the host's sites may differ.", "approximate_point_group": "C2h", "shells": [{"nucleus": "⁶⁷Zn", "count": 2, "role": "the defect's own", "place_Å": "0.81 0.81 0.78", "from_the_nearest_atom_with_the_most_spin_Å": 2.37, "neighbours": "3 Si at 2.37 to 2.41 Å and 1 Zn at 2.77 Å", "spin_on_each_atom": {"HSE06": 0.056, "DD-PBE0": 0.05, "r²SCAN": 0.049, "PBEsol": 0.045, "PBEsol on the mesh": 0.055}, "spin_in_its_sphere_in_HSE06": {"s": -0.003, "p": 0.033, "d": 0.005}, "isotropic_a_MHz": {"HSE06": -16.6, "DD-PBE0": -11.2, "r²SCAN": -10.8, "PBEsol": -5.04, "PBEsol on the mesh": -6.28}, "axial_b_MHz": {"HSE06": 5.17, "DD-PBE0": 4.64, "r²SCAN": 4.57, "PBEsol": 4.1, "PBEsol on the mesh": 2.23}, "principal_values_in_HSE06_MHz": [-23.1, -20.5, -6.29], "axis_of_b_in_HSE06": "-0.45 -0.45 0.77", "quadrupole_coupling_eQVzz/h_MHz": {"HSE06": 39.7, "DD-PBE0": 39.0, "r²SCAN": 40.1, "PBEsol": 37.7, "PBEsol on the mesh": 37.1}, "η_in_HSE06": 0.33}, {"nucleus": "²⁹Si", "count": 2, "role": "the one with the most spin in HSE06", "place_Å": "2.07 2.07 -0.79", "neighbours": "3 Si at 2.34 to 2.36 Å and 1 Zn at 2.37 Å", "spin_on_each_atom": {"HSE06": 0.103, "DD-PBE0": 0.089, "r²SCAN": 0.087, "PBEsol": 0.076, "PBEsol on the mesh": 0.059}, "spin_in_its_sphere_in_HSE06": {"s": 0.004, "p": 0.046, "d": 0.001}, "isotropic_a_MHz": {"HSE06": -31.2, "DD-PBE0": -26.2, "r²SCAN": -31.8, "PBEsol": -25.2, "PBEsol on the mesh": -20.6}, "axial_b_MHz": {"HSE06": -15.2, "DD-PBE0": -13.0, "r²SCAN": -12.6, "PBEsol": -10.8, "PBEsol on the mesh": -7.97}, "principal_values_in_HSE06_MHz": [-61.6, -16.2, -15.9], "axis_of_b_in_HSE06": "-0.55 -0.55 0.63"}, {"nucleus": "²⁹Si", "count": 4, "caution": "Some of these results are doubtful; see the notes after them.", "place_Å": "0.78 -2.06 -2.08", "from_the_nearest_atom_with_the_most_spin_Å": 4.05, "neighbours": "3 Si at 2.33 to 2.36 Å and 1 Zn at 2.41 Å", "spin_on_each_atom": {"HSE06": 0.037, "DD-PBE0": 0.03, "r²SCAN": 0.029, "PBEsol": 0.026, "PBEsol on the mesh": 0.046}, "spin_in_its_sphere_in_HSE06": {"s": 0.001, "p": 0.016, "d": 0.001}, "isotropic_a_MHz": {"HSE06": -6.59, "DD-PBE0": -4.99, "r²SCAN": -7.14, "PBEsol": -5.14, "PBEsol on the mesh": -15.7}, "axial_b_MHz": {"HSE06": -5.28, "DD-PBE0": -4.29, "r²SCAN": -4.13, "PBEsol": -3.5, "PBEsol on the mesh": -5.65}, "principal_values_in_HSE06_MHz": [-17.2, -1.46, -1.15], "axis_of_b_in_HSE06": "-0.59 0.32 0.74", "notes_on_the_results": {"caution": ["Between the one k-point and the mesh, PBEsol differs by over a third in this shell's largest hyperfine coupling, so every method is rough there."]}}, {"nucleus": "²⁹Si", "count": 4, "place_Å": "-4.79 -2.05 3.43", "from_the_nearest_atom_with_the_most_spin_Å": 3.79, "neighbours": "4 Si at 2.35 to 2.36 Å", "spin_on_each_atom": {"HSE06": 0.017, "DD-PBE0": 0.017, "r²SCAN": 0.017, "PBEsol": 0.016, "PBEsol on the mesh": 0.011}, "spin_in_its_sphere_in_HSE06": {"s": 0.001, "p": 0.008, "d": 0.001}, "isotropic_a_MHz": {"HSE06": -3.46, "DD-PBE0": -3.21, "r²SCAN": -5.77, "PBEsol": -3.69, "PBEsol on the mesh": -4.69}, "axial_b_MHz": {"HSE06": -2.9, "DD-PBE0": -2.7, "r²SCAN": -2.71, "PBEsol": -2.46, "PBEsol on the mesh": -1.57}, "principal_values_in_HSE06_MHz": [-9.27, -0.69, -0.43], "axis_of_b_in_HSE06": "-0.58 -0.48 0.66"}, {"nucleus": "²⁹Si", "count": 2, "place_Å": "-4.77 -4.77 0.69", "from_the_nearest_atom_with_the_most_spin_Å": 3.82, "neighbours": "4 Si at 2.35 to 2.36 Å", "spin_on_each_atom": {"HSE06": 0.015, "DD-PBE0": 0.014, "r²SCAN": 0.014, "PBEsol": 0.013, "PBEsol on the mesh": 0.01}, "spin_in_its_sphere_in_HSE06": {"s": 0.001, "p": 0.007}, "isotropic_a_MHz": {"HSE06": -3.45, "DD-PBE0": -3.21, "r²SCAN": -5.34, "PBEsol": -3.64, "PBEsol on the mesh": -5.16}, "axial_b_MHz": {"HSE06": -2.41, "DD-PBE0": -2.22, "r²SCAN": -2.24, "PBEsol": -2.02, "PBEsol on the mesh": -1.12}, "principal_values_in_HSE06_MHz": [-8.28, -1.04, -1.04], "axis_of_b_in_HSE06": "0.61 0.61 -0.51"}, {"nucleus": "²⁹Si", "count": 4, "place_Å": "-0.68 -3.44 2.08", "from_the_nearest_atom_with_the_most_spin_Å": 2.34, "neighbours": "4 Si at 2.34 to 2.36 Å", "spin_on_each_atom": {"HSE06": 0.011, "DD-PBE0": 0.011, "r²SCAN": 0.01, "PBEsol": 0.012, "PBEsol on the mesh": 0.01}, "spin_in_its_sphere_in_HSE06": {"p": 0.004, "d": 0.002}, "isotropic_a_MHz": {"HSE06": 3.47, "DD-PBE0": 2.39, "r²SCAN": 0.8, "PBEsol": 1.06, "PBEsol on the mesh": 0.19}, "axial_b_MHz": {"HSE06": -1.94, "DD-PBE0": -1.81, "r²SCAN": -1.79, "PBEsol": -1.67, "PBEsol on the mesh": -1.05}, "principal_values_in_HSE06_MHz": [5.69, 5.13, -0.41], "axis_of_b_in_HSE06": "-0.08 -0.58 0.81"}, {"nucleus": "²⁹Si", "count": 4, "caution": "Some of these results are doubtful; see the notes after them.", "place_Å": "3.43 -2.05 -4.79", "from_the_nearest_atom_with_the_most_spin_Å": 5.9, "neighbours": "4 Si at 2.35 to 2.36 Å", "spin_on_each_atom": {"HSE06": 0.007, "DD-PBE0": 0.007, "r²SCAN": 0.007, "PBEsol": 0.007, "PBEsol on the mesh": 0.008}, "spin_in_its_sphere_in_HSE06": {"p": 0.004}, "isotropic_a_MHz": {"HSE06": -1.09, "DD-PBE0": -0.93, "r²SCAN": -2.02, "PBEsol": -1.15, "PBEsol on the mesh": -4.16}, "axial_b_MHz": {"HSE06": -1.27, "DD-PBE0": -1.19, "r²SCAN": -1.2, "PBEsol": -1.1, "PBEsol on the mesh": -1.05}, "principal_values_in_HSE06_MHz": [-3.64, 0.28, 0.08], "axis_of_b_in_HSE06": "-0.62 0.22 0.75", "notes_on_the_results": {"caution": ["Between the one k-point and the mesh, PBEsol differs by over a third in this shell's largest hyperfine coupling, so every method is rough there."]}}, {"nucleus": "²⁹Si", "count": 4, "place_Å": "0.67 -2.08 3.43", "from_the_nearest_atom_with_the_most_spin_Å": 3.81, "neighbours": "4 Si at 2.33 to 2.36 Å", "spin_on_each_atom": {"HSE06": 0.011, "DD-PBE0": 0.011, "r²SCAN": 0.011, "PBEsol": 0.011, "PBEsol on the mesh": 0.009}, "spin_in_its_sphere_in_HSE06": {"p": 0.005, "d": 0.001}, "isotropic_a_MHz": {"HSE06": 1.25, "DD-PBE0": 0.7, "r²SCAN": -1.19, "PBEsol": -0.15, "PBEsol on the mesh": -0.09}, "axial_b_MHz": {"HSE06": -1.95, "DD-PBE0": -1.83, "r²SCAN": -1.83, "PBEsol": -1.7, "PBEsol on the mesh": -1.1}, "principal_values_in_HSE06_MHz": [3.33, 3.06, -2.65], "axis_of_b_in_HSE06": "0.38 0.69 -0.62"}], "agreement_between_methods": {"about": "Each is against HSE06. The overlap is 1 − Σ|s − s′|/Σ(|s| + |s′|) over all atoms, and is 1 where their spins are the same. The counts and the mean are over the shells above that have a principal value of 5 MHz or more in HSE06, and the mean is of the changes' sizes, in the principal value whose axis lies nearest to that of HSE06's largest.", "DD-PBE0": {"overlap_of_the_atoms'_spins": 0.93, "shells_with_the_same_sign_of_a": "6 of 6", "same_strongest_shell": true, "mean_change_in_the_largest_principal_value_percent": 17}, "r²SCAN": {"overlap_of_the_atoms'_spins": 0.91, "shells_with_the_same_sign_of_a": "6 of 6", "same_strongest_shell": true, "mean_change_in_the_largest_principal_value_percent": 23}, "PBEsol": {"overlap_of_the_atoms'_spins": 0.87, "shells_with_the_same_sign_of_a": "6 of 6", "same_strongest_shell": true, "mean_change_in_the_largest_principal_value_percent": 29}}, "host_crystal": {"space_group": "Fd-3m", "primitive_cell_Å": ["0.0000 2.7221 -2.7221", "-2.7221 -2.7221 0.0000", "0.0000 2.7221 2.7221"], "supercell_matrix": [[-3, -6, -3], [-3, 0, 3], [-3, 0, -3]], "nearest_image_Å": 16.3}, "run_times": ["a rough start in PBEsol or PBEsol+U, an HSE06 relaxation, and the couplings in HSE06 and then in the three other methods, and in PBEsol on a mesh, in VASP (216 atoms): 5,983 s on 32 vCPUs (Intel Xeon)."]}